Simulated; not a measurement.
{"formula": "Tl4PbU3O12", "space_group": "Im-3m", "property": "electric field gradients and quadrupole couplings", "method": {"name": "r²SCAN", "program": "dft", "known_error": "In our tests on 74 crystals, 83 quadrupole couplings of various elements lay typically 10% from the measured ones, and within 25% four times in five, though small ones can be far off."}, "notes": ["The gradients are for atoms at rest. Vzz is the tensor's principal value of largest size. A coupling is the size of eQVzz/h, for the isotope's tabulated quadrupole moment Q (Stone, IAEA, INDC(NDS)-0833, 2021). A site's number counts its element's sites in the structure's order. The gradients are calculated with harder PAW data than usual, which can change the gradients at elements other than U by about a tenth.", "Spin–orbit coupling is left out, which can move the gradients at and beside Tl, Pb and U. In our tests it moved some heavy elements' by next to nothing, and Bi's in Bi₂Se₃ by over half.", "The remaining notes are on the crystal's structure and ground state.", "Where empty 5f levels set the gap, that in r²SCAN can be far narrower than a hybrid functional's, and we haven't tested it against measurement.", "With spin–orbit coupling a gap in r²SCAN is usually too narrow, so it needn't be nearer the real one than the gap without."], "structure": {"cell": {"a": 8.78}, "sites": [["Tl", "8c", 0.25, 0.25, 0.25], ["Pb", "2a", 0, 0, 0], ["U", "6b", 0, 0.5, 0.5], ["O", "12d", 0.25, 0, 0.5], ["O", "12e", 0.2807, 0, 0]], "relaxed_in": "r²SCAN", "starting_structure": "a calculated one from the Alexandria database"}, "values": {"sites": {"Tl": {"Vzz_1e21_V_per_m2": 5.46, "asymmetry": 0.0}, "Pb": {"Vzz_1e21_V_per_m2": 0.0}, "U": {"Vzz_1e21_V_per_m2": 34.7, "asymmetry": 0.0, "Vzz_axis": "along ⟨100⟩ (towards a neighbouring O)"}, "O1": {"Vzz_1e21_V_per_m2": 1.84, "asymmetry": 0.0, "isotope": "17O", "quadrupole_coupling_size_MHz": 1.14, "highest_NQR_line_MHz": 0.342}, "O2": {"Vzz_1e21_V_per_m2": 2.51, "asymmetry": 0.0, "isotope": "17O", "quadrupole_coupling_size_MHz": 1.55, "highest_NQR_line_MHz": 0.465}}}, "ground_state": {"method": "r²SCAN", "program": "dft", "energy_above_hull_meV_per_atom": 3, "magnetic_order": "none"}, "notes_on_the_results": {"notes": ["Among the atoms of U, Vzz lies along 3 different directions."]}, "run_times": {"this_property": ["r²SCAN single point with electric field gradients (20 atoms, 5×5×5 k-mesh, 800 eV cutoff): 93 s on 4 vCPUs (Intel Xeon)."]}}